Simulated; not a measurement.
{"material": "amorphous Ge₂₈Si₂₄As₈Se₄₀", "family": "infrared chalcogenide glasses", "design": {"base": "Se", "second": "Si", "second_percent": 24, "third": "Ge", "third_percent": 28, "fourth": "As", "fourth_percent": 8}, "nominal_atomic_percent": {"As": 8.0, "Ge": 28.0, "Se": 40.0, "Si": 24.0}, "method": "A learned potential (a NEP) cooled 6 melts of about 100 atoms (starting temperature 1200 K) at 0.7 K/ps, under 0.3 GPa, and another, PET-MAD, annealed them. r²SCAN+rVV10 then relaxed each glass's atoms and volume at 0 K. The melts were cooled under a load, which was chosen to bring six trial glasses near their measured densities. So fast a quench leaves more disorder than a real glass has, and the composition may really crystallise or unmix. VASP then calculated the cells in r²SCAN+rVV10 at one k-point, without spin. A cell counts as relaxed if no force is over 0.15 eV/Å. A learned potential proposes how the ions follow a strain or a field, and directions in which it slides are pinned. That can leave one cell's modulus a fifth too high. The moduli are Voigt's averages, an upper bound. Neighbours are counted within 0.4 Å of the sum of their covalent radii but not across four-membered rings, and their means are over the atoms. The mean bond length averages each kind of bond's median. The formation energy is from the elements' crystals and molecules, whose runs had their own cutoff and k-meshes, with no correction. The electrons' responses are plain r²SCAN's. The spectrum is of independent electrons on a finer mesh, with the empty bands raised by HSE06's shift. Tauc's line is fitted where α is 100,000 to 400,000 per cm. The index is at 1550 nm, from that spectrum alone. The index leaves out the defects' absorption, below the Tauc gap or under 0.25 eV in r²SCAN. A nearly gapless cell's index can be a fifth from the others'.", "check_against_measurements": {"summary": "Against measurements on chalcogenide films and glasses, this method's mean error, and its root-mean-square error in a change, were: density 3% low and 4% (32 cases, and 1 with no value); Young's modulus 14% low and 20% (32 cases); index 7% high and 11% (18 cases); dielectric constant κ 4% high and 24% (8 cases, and 2 with no value); Tauc gap 22% low and 29% (27 cases). Over amorphous materials of all sorts, they were 1% high and 2% for 50 bond lengths, and 1% high and 13% for 53 coordination numbers. Between like materials the Tauc gap did no better than predicting no change. There were too few cases to judge dielectric constant κ. No formation energy or thermal conductivity was compared.", "properties": {"density": {"bar": "met", "least_change_taken_as_resolved": "10%"}, "Young's modulus": {"bar": "missed, with an error in a change of 20%, against a bar of 13% and 44% for predicting no change", "least_change_taken_as_resolved": "22%"}, "refractive index": {"bar": "missed, with an error in a change of 11%, against a bar of 3.5% and 22% for predicting no change", "least_change_taken_as_resolved": "13%"}, "mean bond length": {"bar": "missed, with an error in a change of 2.7% among films, against a bar of 2% and 22% for predicting no change", "least_change_taken_as_resolved": "4%"}, "mean coordination number": {"bar": "missed, with an error in a change of 13% (15% among films), against a bar of 10% and 69% for predicting no change", "least_change_taken_as_resolved": "17%"}}, "failed": {"Tauc gap, between like materials": "an error in a change of 29%, against a bar of 9% and 24% for predicting no change"}}, "remarks": ["Tauc's line is fitted to the cells' mean r²SCAN spectrum of independent electrons, raised by that much, where α is 100,000 to 400,000 cm⁻¹."], "caution": "Some of these results are doubtful; see the notes after them.", "density_g_per_cm3": {"mean": 4.155, "standard_error": 0.032, "cells": 6}, "youngs_modulus_gpa": {"mean": 39.46, "standard_error": 1.808, "cells": 6}, "refractive_index": {"mean": 3.197, "standard_error": 0.033, "cells": 4}, "static_dielectric_constant": {"mean": 13.719, "standard_error": 0.366, "cells": 3}, "tauc_gap_ev": {"mean": 1.111, "standard_error": 0.08, "cells": 4}, "mean_coordination": {"mean": 3.123, "standard_error": 0.008, "cells": 6}, "mean_bond_length_angstrom": {"mean": 2.405, "standard_error": 0.005, "cells": 6}, "formation_energy_ev_per_atom": {"mean": -0.134, "standard_error": 0.005, "cells": 6}, "reuss_lower_bound_on_youngs_modulus_gpa": 37.497, "neighbours": {"As": {"As": {"number": 0.083, "median_distance_angstrom": 2.491}, "Ge": {"number": 1.583, "median_distance_angstrom": 2.492}, "Se": {"number": 0.021, "median_distance_angstrom": 2.416}, "Si": {"number": 1.542, "median_distance_angstrom": 2.391}}, "Ge": {"As": {"number": 0.452, "median_distance_angstrom": 2.492}, "Ge": {"number": 1.512, "median_distance_angstrom": 2.516}, "Se": {"number": 1.232, "median_distance_angstrom": 2.477}, "Si": {"number": 0.53, "median_distance_angstrom": 2.422}}, "Se": {"Ge": {"number": 0.862, "median_distance_angstrom": 2.477}, "Si": {"number": 1.288, "median_distance_angstrom": 2.296}}, "Si": {"As": {"number": 0.514, "median_distance_angstrom": 2.391}, "Ge": {"number": 0.618, "median_distance_angstrom": 2.422}, "Se": {"number": 2.146, "median_distance_angstrom": 2.296}, "Si": {"number": 0.722, "median_distance_angstrom": 2.355}}}, "spectrum": {"note": "Near and below the gap it includes the defect states that so fast a quench leaves.", "photon_energy_ev": [0.1, 0.6, 1.1, 1.6, 2.1, 2.6, 3.1, 3.6, 4.1], "epsilon_2": [0.0, 0.42, 2.291, 3.041, 4.168, 5.96, 7.671, 9.502, 10.647]}, "notes_on_the_results": {"remarks": ["Cell 1 gave no ions' response. The learned potential, which proposes the ions' moves, kept sliding into other minima.", "Cell 4's response to a field is kept, but is doubtful. Its gap in r²SCAN is under 0.25 eV on the spectrum's finer mesh, and defect levels often inflate such a cell's ε∞, which here is 10.0.", "Where a cell's gap on that mesh is over 0.25 eV, ε∞ is 9.7, 9.3, 10.0.", "HSE06's highest filled and lowest empty levels at Γ, which may be a defect's, lie 0.81, 0.79, 0.93, 0.68 eV apart in the cells. It puts the six levels on each side of the gap 0.38 eV further apart, on average, than r²SCAN does.", "The cells' own indices are 3.197, 3.104, 3.232, 3.253, and those cells' mean density is 4.110 g/cm³."]}, "run_times": ["melt and quench on a learned NEP in LAMMPS, and an anneal on PET-MAD-S 1.6, 6 runs (100 atoms): 855 to 1,279 s each on 4 vCPUs (AMD EPYC, Intel Xeon).", "r²SCAN+rVV10 relaxation in VASP, 6 runs (100 atoms): 438 to 776 s each on 16 vCPUs (AMD EPYC).", "r²SCAN response to a field in VASP, 4 runs (100 atoms): 1,507 to 2,586 s each on 16 vCPUs (AMD EPYC).", "r²SCAN+rVV10 force constants in VASP, with no result: 171 s on 16 vCPUs (Intel Xeon).", "r²SCAN+rVV10 elastic constants in VASP, 6 runs (100 atoms): 752 to 1,199 s each on 16 vCPUs (AMD EPYC, Intel Xeon).", "HSE06 levels in VASP, 4 runs (100 atoms): 100 to 215 s each on 16 vCPUs (AMD EPYC, Intel Xeon).", "r²SCAN optical spectrum in VASP, 4 runs (100 atoms): 425 to 539 s each on 16 vCPUs (AMD EPYC).", "r²SCAN+rVV10 force constants in VASP, 3 runs (100 atoms): 344 to 604 s each on 16 vCPUs (AMD EPYC, Intel Xeon)."]}